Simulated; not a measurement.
{"formula": "LaZn", "space_group": "Pmma", "property": "plasma frequency and Fermi velocity", "method": {"name": "r²SCAN", "program": "The DFT code and BoltzTraP2 26.3.1", "known_error": "In our tests on 28 metals, its plasma frequencies missed the measured ones by 13% in the median and were mostly too high, most of all in the magnets Fe and FeSn, at 1.7 and 2.6 times the measured."}, "notes": ["BoltzTraP2 interpolated the bands from 2223 irreducible k-points. The sums over the Fermi surface are at 300 K, without spin–orbit coupling. The plasma frequency is Drude's, unscreened. All electrons are taken to have one mean free path λ, which isn't calculated. Correlations that make electrons heavier are left out."], "values": {"plasma_frequency_eV": 4.06, "rms_fermi_velocity_1e5_m_per_s": 4.0, "resistivity_times_mean_free_path_1e-16_ohm_m2": 13.8, "lowest_plasma_frequency_eV": 3.56, "highest_plasma_frequency_eV": 4.38, "resistivity_times_mean_free_path_along_best_axis_1e-16_ohm_m2": 12.0, "resistivity_times_mean_free_path_along_worst_axis_1e-16_ohm_m2": 17.1}, "structure": {"cell": {"a": 5.202, "b": 3.732, "c": 5.363}, "sites": [["La", "2e", 0.25, 0, 0.2194], ["Zn", "2f", 0.25, 0.5, 0.7003]], "relaxed_in": "r²SCAN", "starting_structure": "a calculated one from the Open Quantum Materials Database"}, "ground_state": {"method": "r²SCAN", "program": "dft", "energy_above_hull_meV_per_atom": 0, "magnetic_order": "none"}, "notes_on_the_results": {"notes": ["The plasma frequency is 4.38 eV along c, 4.20 along a and 3.56 along b, with a root mean square of 4.06. On their own k-mesh, these sums have 1.02 states per eV and atom at the Fermi level.", "The resistivity times λ is 12.0 × 10⁻¹⁶ Ω m² along c, 13.4 along a and 17.1 along b, with a harmonic mean of 13.8."]}, "run_times": {"this_property": ["r²SCAN single point with band energies, 5 runs (4 atoms, 432 k-points): from 11 s (bands at 132 k-points) to 17 s (bands at 320 k-points) on 4 vCPUs, summing to 72 s.", "r²SCAN single point with band energies, 2 runs (4 atoms, 432 k-points): 15 s (bands at 2,223 k-points) and 17 s (bands at 819 k-points) on 16 vCPUs.", "BoltzTraP2, band interpolation and Boltzmann transport, 4 runs (4 atoms, 5 bands): from 5 s (132 irreducible k-points) to 28 s (2,223 irreducible k-points) on 4 vCPUs (AMD EPYC), summing to 47 s.", "Together these used 16 vCPU-minutes."]}}